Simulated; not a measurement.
{"fragment": "CHC(O)CF2O", "formula": "C3HO2F2", "face": "Cu(111)", "about": "Part of a network of reactions for the thermal atomic layer deposition of Cu on itself. The slab was cut from the crystal at rev-vdW-DF2's lattice (a = 3.608 Å), and is 6.2 Å thick, with its lowest 50% of atoms held. In rev-vdW-DF2's tests of this slab with Cl, CO and an adatom, a finer k-mesh than the energies' moved an energy of adsorption by up to 0.02 eV (1.4%), a wider cell (where the site was the same) by 0.03 eV (2.2%), and more held layers by 0.04 eV (3.0%), where the percentages are of those energies' mean size.", "method": "Plane-wave PAW DFT. rev-vdW-DF2 made the structures and vibrations, from starts that learned potentials proposed, and r²SCAN+rVV10, optB88-vdW and RPBE are single points on those structures. optB88-vdW is close kin to rev-vdW-DF2, so their agreement shows little, and RPBE has no dispersion, so it binds large fragments too weakly. A star marks what is adsorbed. Each fragment is alone in its cell on a clean face, where a film that grows is crowded and rough. Energies are electronic, with no zero-point energy unless they say so. The slab is Cu64, with its lowest 32 atoms held, in a cell of 0.90 nm² by 22.5 Å, with a dipole correction. Its k-mesh is 2×2 shifted for structures and 4×4 shifted for energies, which are extrapolated from a Gaussian smearing of 0.2 eV. Each energy had a search for lower electronic states. rev-vdW-DF2's also tested for a magnet, and the other methods have spin only where it found one. Free molecules and solids were relaxed in rev-vdW-DF2 too, in cells and meshes of their own, and each method has one cutoff for them and the slab. Atoms count as bonded within 1.22 times the sum of their covalent radii plus 0.1 Å, and hollows of different stacking aren't told apart. Wavenumbers are with the slab held still, so by the reduced mass the stretch of a bond to one of its atoms is too low, by up to about half where that atom is much the lighter.", "search": "The learned potential PET-MAD relaxed 112 starts, which were made by docking it at random sites. It then tried 96 changes to the lowest. Another learned potential relaxed 144 more starts. DFT relaxed 5 of the proposed structures.", "known_errors": ["Against 9 binding energies of H, O and small molecules on Ru, Rh and Ir, derived from measurements, the mean absolute error was 0.33 eV (29% of the mean size) in rev-vdW-DF2, 0.49 (43%) in r²SCAN+rVV10, 0.33 (29%) in optB88-vdW and 0.29 (25%) in RPBE. In rev-vdW-DF2, all of them were too strong. RPBE's error is mostly that of NH₃ and two alkanes, which it binds too weakly or not at all. In rev-vdW-DF2, 7 differences between them of over 0.2 eV (0.61 on average) were 25% off, and 100% had the right sign. So rev-vdW-DF2 missed our pass mark (0.2 eV and 25%, with differences under 50% off and 85% right in sign). Trends between faces are barely tested. No measured case had a halogen, a precursor or a large ligand, or was on Mo or a compound.", "A random 75 early fragments were searched again, about three times as hard and from another seed. In rev-vdW-DF2 that found a state over 0.1 eV lower (3% of a mean formation energy) in 6 of them, by at most 0.8 eV. The larger ones among them had had about 50 to 65 starts on PET-MAD, where later ones have 112."], "first_starts_that_became_something_else_on_PET-MAD": {"CHC(O)CFO* + F*": 27, "cyclo[C(CF2O)CHO]*": 2, "CHC(O)CO* + 2 F*": 2}, "formation_energy_eV": {"reaction": "3 CH4(g) + 2 H2O(g) + 2 HF(g) → CHC(O)CF2O* + 8.5 H2(g)", "rev-vdW-DF2": 5.93, "r²SCAN+rVV10": 5.89, "optB88-vdW": 5.75, "RPBE": 8.03, "range": "2.28 eV, 36% of their mean size (0.18 eV without RPBE)", "signs": "agree"}, "in_rev-vdW-DF2": {"bonded": "C to 3 Cu; C to 1 Cu; O to 2 Cu (×2)", "bonds_to_the_slab_Å": {"C1–Cu(s)": [1.97, 2.15, 2.31], "C3–Cu(s)": [2.13], "O4–Cu(s)": [2.1, 2.12], "O6–Cu(s)": [2.0, 2.13]}, "own_bonds_Å": {"C1–H2": 1.11, "C1–C3": 1.41, "C3–O4": 1.33, "C3–C5": 1.55, "C5–O6": 1.35, "C5–F7": 1.37, "C5–F8": 1.38}, "bader_charge_e": -1.48, "bader_charges_e": {"C1": -0.39, "H2": 0.06, "C3": 0.58, "O4": -1.07, "C5": 1.69, "O6": -1.09, "F7": -0.62, "F8": -0.62}, "work_function_eV": {"clean": 5.02, "with_it": 5.72}, "d_band_centre_of_the_bonded_atoms_when_clean_eV": -2.44, "largest_move_of_a_slab_atom_Å": 0.21, "wavenumbers_cm-1": "55 108 130 149 189 214 237 316 349 432 501 519 585 671 682 749 796 1011 1032 1052 1085 1230 1310 2918", "poses_and_their_eV_above_it_on_the_structures_mesh": [["C to 3 Cu; C to 1 Cu; O to 2 Cu (×2)", 0.0], ["C to 2 Cu; C to 1 Cu; O to 2 Cu; O to 1 Cu", 0.05], ["C to 2 Cu; C to 1 Cu; O to 2 Cu; O to 1 Cu", 0.08]], "structure_Å": "C1 0.00 0.00 1.51; H2 0.79 0.52 2.08; C3 -0.14 -1.34 1.90; O4 -1.18 -2.11 1.58; C5 1.05 -2.08 2.58; O6 1.95 -2.50 1.66; F7 0.58 -3.14 3.32; F8 1.67 -1.22 3.47; Cu(s) 0.32 -1.28 -0.18; Cu(s) -1.09 0.90 0.14; Cu(s) 1.53 0.88 0.02; Cu(s) -1.05 -3.59 0.07; Cu(s) -2.38 -1.34 0.04; Cu(s) 1.52 -3.63 0.06; Cu(s) 2.85 -1.36 0.10"}, "run_times": ["a search for a fragment's poses with the learned potential PET-MAD (72 atoms): 596 s on 16 vCPUs (AMD EPYC).", "relaxations with a learned potential, and not DFT (72 atoms): 20 s on one shared H100.", "rev-vdW-DF2 relaxation of a slab, 6 runs (64 to 72 atoms): 33 to 176 s each on 16 vCPUs (AMD EPYC, Intel Xeon).", "rev-vdW-DF2 single point on a slab, with a search for lower electronic states, 4 runs (64 to 72 atoms): 61 to 2,567 s each on 16 vCPUs (AMD EPYC, Intel Xeon).", "r²SCAN+rVV10 single point on a slab, with a search for lower electronic states, 2 runs (64 to 72 atoms): 156 to 389 s each on 16 vCPUs (AMD EPYC, Intel Xeon).", "optB88-vdW single point on a slab, with a search for lower electronic states, 2 runs (64 to 72 atoms): 51 to 132 s each on 16 vCPUs (AMD EPYC, Intel Xeon).", "RPBE single point on a slab, with a search for lower electronic states, 2 runs (64 to 72 atoms): 42 to 77 s each on 16 vCPUs (AMD EPYC, Intel Xeon).", "rev-vdW-DF2 force constants of an adsorbate by finite differences in the DFT code, 2 runs (72 atoms): 269 to 354 s each on 16 vCPUs (AMD EPYC)."]}